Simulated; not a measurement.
{"formula": "Ag4Zn2Al", "space_group": "Cmmm", "property": "relaxed structure and formation energy", "method": {"name": "r²SCAN", "program": "dft", "known_error": "On alloys and other crystals with few anions or none in our tests, it missed measured formation enthalpies by 0.05 eV per atom and volumes by 1.5% on average. Its competing phases and elements may have used any of our builds. Put on one zero, their energies agreed within 0.13 meV per atom in nine of ten, but about one magnetic run in fifty ended in another state."}, "notes": ["A learned potential took the relaxation's first steps, and DFT finished it. No distortion of lower symmetry was looked for, except any that an order of spins or orbitals brings, so the crystal may be unstable against one.", "The hull is built from a list of measured and predicted phases of these elements, in the same method. Most of those were relaxed by a learned potential and then loosely by DFT, which in a few left the potential's cell as it was.", "In our tests the cohesive energies of 22 transition metals missed by 0.4 eV per atom on average, and a compound carries its elements' errors in proportion.", "The states at the Fermi level are averaged over about 0.1 eV.", "A label such as Ag1 counts that element's sites, in the structure's order.", "The formation energy is relative to fcc Ag, hcp Zn and fcc Al.", "Our list of phases has no other structure of this formula, so none was compared."], "structure": {"cell": {"a": 6.886, "b": 8.298, "c": 4.158}, "sites": [["Ag", "4e", 0.25, 0.25, 0], ["Ag", "4h", 0.2911, 0, 0.5], ["Zn", "4j", 0, 0.2238, 0.5], ["Al", "2a", 0, 0, 0]], "relaxed_in": "r²SCAN", "before_relaxation": {"source": "a calculated one from the Alexandria database", "space_group": "Cmmm", "cell": {"a": 6.874, "b": 8.304, "c": 4.325}, "sites": [["Ag", "4e", 0.25, 0.25, 0], ["Ag", "4h", 0.288, 0, 0.5], ["Zn", "4j", 0, 0.2251, 0.5], ["Al", "2a", 0, 0, 0]]}}, "values": {"formation_energy_eV_per_atom": 0.009, "energy_above_hull_meV_per_atom": 66, "cohesive_energy_eV_per_atom": 2.56, "band_gap_eV": 0.0, "states_at_fermi_level_per_eV_per_atom": 0.3, "unenhanced_sommerfeld_coefficient_mJ_per_K2_per_mol_of_atoms": 0.72, "density_g_per_cm3": 8.24, "volume_Å3_per_atom": 16.97, "magnetic_order": "none", "dimensions_of_bonding": 3, "is_polar": false, "nearest_neighbours_Å": {"Ag–Al": 2.7, "Ag–Zn": 2.71}, "neighbours": {"Ag1": "2 Al at 2.70 Å, 4 Zn at 2.71 Å and 4 Ag at 2.95 Å", "Ag2": "4 Zn (2 at 2.71 and 2 at 2.73 Å), 5 Ag (1 at 2.88 and 4 at 2.95 Å) and 2 Al at 2.89 Å", "Zn": "8 Ag (6 at 2.71 and 2 at 2.73 Å) and 2 Al at 2.79 Å", "Al": "8 Ag (4 at 2.70 and 4 at 2.89 Å) and 4 Zn at 2.79 Å [cuboctahedron]"}, "shortest_distances_of_other_pairs_Å": {"Zn–Zn": 3.47}, "lowest_mixture_of_other_formulas": [{"formula": "Ag3Al", "space_group": "R3", "share_of_atoms": 0.571, "formation_energy_eV_per_atom": -0.064, "structure_is_from": "the Materials Project"}, {"formula": "AgZn2", "space_group": "Fd-3m", "share_of_atoms": 0.429, "formation_energy_eV_per_atom": -0.048, "structure_is_by_analogy": true}], "energy_above_that_mixture_meV_per_atom": 66}, "notes_on_the_results": {"notes": ["No lower state came from starting with parallel spins."]}, "run_times": {"relaxation_and_ground_state": ["The learned potential PET-MAD, first guess at the structure, which DFT may not use (7 atoms): 12 s on 4 vCPUs (AMD EPYC).", "r²SCAN single point, 5 runs (7 atoms): from 8 s (250 k-points, light settings) to 17 s (720 k-points) on 4 vCPUs (AMD EPYC), summing to 61 s.", "r²SCAN relaxation, 2 runs (7 atoms, 6 steps): 8 s (336 k-points) and 12 s (720 k-points) on 16 vCPUs (AMD EPYC).", "r²SCAN single point with band energies (7 atoms, 360 k-points, bands at 283 k-points): 7 s on 16 vCPUs (AMD EPYC).", "Together these used 12 vCPU-minutes."]}}